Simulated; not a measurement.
{"formula": "La2CeNiPt2Sn3", "space_group": "Amm2", "property": "Mössbauer parameters", "of": {"nucleus": "119Sn"}, "method": {"name": "r²SCAN", "program": "dft", "known_error": "In our tests its isomer shifts missed 27 measured ones by 0.12 mm/s on average, and its splittings were typically a quarter off, and too large for tin(II)."}, "notes": ["The parameters are for atoms at rest. Velocities are for the γ ray of 23.87 keV. The splitting has the sign of eQVzz, for the excited level's tabulated quadrupole moment Q of −132 mb (Stone, IAEA, INDC(NDS)-0833, 2021). A site's number counts its element's sites in the structure's order.", "The hyperfine field rests on the calculated magnetic order, leaves out its orbital and dipolar parts, and isn't given as a value. At Sb in Pd₂MnSb it was 15% too large (Phys. Rev. C 13, OSTI 7362589).", "The isomer shift is against CaSnO₃ or SnO₂, from the density at the nucleus by a straight line that is fitted to the measured shifts of 27 sites. How well it ranks similar crystals hasn't been tested.", "Spin–orbit coupling is left out, which can move the gradients at and beside Ce, Pt and Sn. In our tests it moved some heavy elements' by next to nothing, and Bi's in Bi₂Se₃ by over half.", "The gradients are those of the magnetic state, whose order, uneven filling of the orbitals or slight distortion can give a site a gradient or an asymmetry that the structure's symmetry forbids.", "The remaining notes are on the crystal's structure and ground state.", "r²SCAN leaves the 4f electron of trivalent Ce at the Fermi level, which can make an insulator a metal. A partly filled 4f shell has several states in r²SCAN, and a calculation can end in one that is up to 0.1 eV per atom above the lowest.", "r²SCAN can give a metal moments that are too large, or that the real one lacks, and can choose the wrong order."], "caution": "The crystal's structure or ground state is in some doubt; see the notes after the results.", "structure": {"cell": {"a": 4.092, "b": 13.288, "c": 7.66}, "sites": [["La", "4d", 0, 0.2068, 0], ["Ce", "2a", 0, 0, 0.3804], ["Ni", "2a", 0, 0, 0.7904], ["Pt", "4e", 0.5, 0.1637, 0.2952], ["Sn", "2b", 0.5, 0, 0.0322], ["Sn", "4e", 0.5, 0.1184, 0.6729]], "relaxed_in": "r²SCAN", "starting_structure": "a calculated one from the Open Quantum Materials Database"}, "values": {"sites": {"Sn1": {"isomer_shift_mm_per_s": 1.87, "quadrupole_splitting_mm_per_s": -0.74, "Vzz_1e21_V_per_m2": 8.6, "asymmetry": 0.49, "Vzz_axis": "along c", "contact_hyperfine_field_T": null}, "Sn2": {"isomer_shift_mm_per_s": 1.87, "quadrupole_splitting_mm_per_s": -0.74, "Vzz_1e21_V_per_m2": 8.35, "asymmetry": 0.68, "Vzz_axis": "at 48° to its shortest bond (to Ni)", "contact_hyperfine_field_T": null}}, "mean_isomer_shift_mm_per_s": 1.87}, "ground_state": {"method": "r²SCAN", "program": "dft", "energy_above_hull_meV_per_atom": 1, "magnetic_order": "antiferromagnetic", "kind_of_order_is_decided_in_this_method": false}, "notes_on_the_results": {"notes": ["At Sn1 the calculation gives a contact hyperfine field of zero.", "At Sn2 the calculation gives a contact hyperfine field of zero.", "By Löwdin's projections, Sn1's valence shell holds 1.40 s and 2.90 p electrons, of which the p orbital along the axis of Vzz holds 0.88 electrons, and the two across it 1.01 each on average; Sn2's valence shell holds 1.40 s and 2.89 p electrons, of which the p orbital along the axis of Vzz holds 0.88 electrons, and the two across it 1.00 each on average. These counts move charge from anions to cations, so they compare only between sites with like neighbours, and to about 0.03 electron. In our tests an imbalance of under 0.2 electron followed the gradient poorly. In a few test crystals an s electron was worth about +3.6 mm/s of shift, and a p electron −0.4.", "The remaining notes are on the crystal's structure and ground state.", "The magnetic order is undecided, since the lowest states are too close to rank with confidence.", "Spin–orbit coupling takes the ground state's density of states at the Fermi level from 0.42 to 0.12 per eV per atom."]}, "run_times": {"this_property": ["r²SCAN single point with electric field gradients, 2 runs (18 atoms, spin-polarised): 4.9 min (480 k-points) and 5.6 min (240 k-points) on 16 vCPUs (Intel Xeon).", "r²SCAN single point (18 atoms, 240 k-points, spin-polarised): 6.2 min on 16 vCPUs (Intel Xeon).", "Together these used 4.4 vCPU-hours."]}}